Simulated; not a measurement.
{"formula": "Sr2ScHfO6", "space_group": "C2/m", "property": "magnetic ground state among collinear orders", "method": {"name": "r²SCAN", "program": "dft", "known_error": "On oxides and halides that come out as metals without a U in our tests, it told rightly whether a magnet has a net moment or is an antiferromagnet in 25 of 44, and gave moments to 32 of 38 that have no magnetic order. Its competing phases and elements may have used any of our builds. Put on one zero, their energies agreed within 0.13 meV per atom in nine of ten, but about one magnetic run in fifty ended in another state."}, "notes": ["The moments are spins alone, and a site's is that within a sphere whose radius is about 0.4 of its atom's shortest bond.", "A label such as O1 counts that element's sites, in the structure's order.", "The values with spin–orbit coupling rest on a further run, with no atom moved and the spins started along c. All the others leave it out.", "r²SCAN can give a metal moments that are too large, or that the real one lacks, and can choose the wrong order."], "caution": "Some of these results are doubtful; see the notes after them.", "structure": {"cell": {"a": 10.007, "b": 5.782, "c": 5.815, "beta": 125.44}, "sites": [["Sr", "4i", 0.2502, 0, 0.7581], ["Sc", "2a", 0, 0, 0], ["Hf", "2d", 0, 0.5, 0.5], ["O", "4i", 0.2514, 0, 0.3249], ["O", "8j", 0.0397, 0.2509, 0.7882]], "relaxed_in": "r²SCAN", "starting_structure": "a calculated one from the Alexandria database"}, "values": {"magnetic_order": "ferromagnetic", "kind_of_order_is_decided_in_this_method": true, "net_moment_μB_per_formula_unit": 1.0, "magnetisation_T": 0.085, "site_moments_μB": {"O1": 0.18, "O2": 0.17}, "spin_polarisation_at_fermi_level_percent": -100, "whole_band_gap_of_the_insulating_spin_eV": 5.12, "with_spin_orbit": {"sizes_of_spin_moments_μB": {"O": 0.17}, "net_spin_moment_μB_per_formula_unit": 1.0}, "without_it_on_the_same_k_points": {"sizes_of_spin_moments_μB": {"O": 0.17}, "net_spin_moment_μB_per_formula_unit": 1.0}, "list_of_orders": [{"order": "parallel spins", "energy_meV_per_magnetic_atom": 0}, {"order": "no moments", "energy_meV_per_magnetic_atom": 9.2}]}, "ground_state": {"method": "r²SCAN", "program": "dft", "energy_above_hull_meV_per_atom": 84}, "notes_on_the_results": {"notes": ["By their coarse meshes of k-points, the list's energies can be several meV off.", "The polarisation is averaged over about 0.1 eV, and is negative since it favours the minority spin.", "This is the lowest state found from 18 collinear starts. The list's distances and energies, per O, are from rougher runs with fewer k-points, on the structure relaxed from parallel spins. With the two compared states relaxed and with the full k-points, the best other state lies 8.9 meV per O higher.", "It is a half-metal, with its gap in the majority spin. The crystal's carriers and moments are those of holes in its anions' p bands. A functional without exact exchange spreads such holes too far, and so can a hybrid on the same symmetric structure. A real crystal would probably trap them, on single anions or in bonds between two, and not be a magnetic metal."]}}